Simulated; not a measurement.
{"formula": "La3NiAlS7", "space_group": "P6_3", "property": "spontaneous polarisation and its reversal", "method": {"name": "r²SCAN, by the Berry phase along a path from a relaxed non-polar structure, at 0 K", "program": "The DFT code, with our own scripts for that structure, the path, the branch and the barrier", "known_error": "The error of these figures isn't known, since our tests against measurement counted no such run."}, "notes": ["Of six far references that were found, DFT was given only the two that a learned potential, PET-OMat, chose after relaxing each itself. No value here is the potential's.", "References were sought only in the crystal's primitive cell. An antipolar order that needs a larger cell wasn't tried, and could lie far lower, even below the crystal.", "The search can miss a real ferroelectric, as in our tests it did NaNO₂, which reverses by turning its groups.", "The remaining notes are on the crystal's structure and ground state.", "r²SCAN can choose the wrong magnetic order, or give one to a crystal that really has none."], "caution": "Some of these results are doubtful; see the notes after them.", "structure": {"cell": {"a": 10.134, "c": 6.13}, "sites": [["La", "6c", 0.1439, 0.3736, 0], ["Ni", "2a", 0, 0, 0.3053], ["Al", "2b", "1/3", "2/3", 0.4229], ["S", "2b", "1/3", "2/3", 0.7846], ["S", "6c", 0.0875, 0.2227, 0.5644], ["S", "6c", 0.0999, 0.579, 0.2793]], "relaxed_in": "r²SCAN", "starting_structure": "a calculated one from the Materials Project"}, "values": {"spontaneous_polarisation_μC_per_cm2": null, "switching_barrier_upper_bound_meV_per_atom": null, "polar_well_depth_upper_bound_meV_per_atom": null, "ideal_switching_field_upper_bound_MV_per_cm": null}, "ground_state": {"method": "r²SCAN", "program": "dft", "energy_above_hull_meV_per_atom": 0, "magnetic_order": "antiferromagnetic"}, "notes_on_the_results": {"notes": ["This run failed a check, so its figures are only in these notes, as calculated, and aren't given as values. The route that was found is so long and so high that it says little of the crystal's own polarisation.", "The polarisation came out as 44.0 μC/cm², along +c. The polarisation is the change from the reference, a non-polar structure halfway to the reversed crystal, on the one branch that the Berry phase follows over 11 points of a path from there to the crystal, which are interpolated and not relaxed. It is the charge that this route carries, and one that moves other atoms, or turns whole molecules, can give another size or the opposite sign.", "Relaxed with its symmetry held, the reference has space group P6_3/m, and came out 169 meV per atom above the crystal.", "With its own axes and origin, it has a = 10.795 Å and c = 5.274 Å, with La at 6h (0.3694, 0.0966, 0.25), Ni at 2b (0, 0, 0), Al at 2c (1/3, 2/3, 0.25), S at 2d (2/3, 1/3, 0.25), S at 6h (0.0595, 0.8443, 0.25) and S at 6h (0.1008, 0.576, 0.25).", "From the reference to the crystal, the crystal's sites move along the polarisation by La +0.60, Ni +0.94, Al +0.13, S1 −0.72, S2 +0.99 and S3 −0.75 Å, measured from the mean of the S atoms.", "Barrier to reversal: 169 meV per atom, since the reference is the top of the path. Another route could be easier.", "Ideal switching field: 94.0 MV/cm, from the path's steepest slope of the energy against the polarisation, with the whole crystal turning over at once. That is 3.5 times the path's mean slope, against 1.5 in a simple double well. Much of it may therefore arise because the points between the ends aren't relaxed. Real crystals switch at far lower fields, by moving the walls between domains, if they don't break down first.", "The path has a gap at every point that was calculated, and the reference's is 1.22 eV.", "Another reference, in space group P-1, lies 212 meV per atom above the crystal. Its unrelaxed path's barrier is 212 meV per atom. By that route the polarisation would be 28.0 μC/cm² along −c, since other atoms end in other places, and so more or less charge is carried across the crystal.", "The search found only far references, which take a large shear, or a shift of over 1.2 Å for some atom or 0.56 Å as a root mean square. A real crystal may well not switch by so long a route.", "The remaining notes are on the crystal's structure and ground state.", "Without a U, the gap in r²SCAN of a compound with moments on an open d shell can be several times too narrow."]}, "run_times": {"this_property": ["The learned potential PET-OMat, screening of polarisation-switching paths (24 atoms, 6 paths): 32 s on 4 vCPUs (AMD EPYC).", "r²SCAN relaxation, 4 runs (24 atoms, spin-polarised): from 23 s (36 k-points, 9 steps) to 43 s (45 k-points, 2 steps) on 16 vCPUs, summing to 2.4 min.", "r²SCAN single point, 2 runs (24 atoms, spin-polarised): 31 s (112 k-points) and 62 s (80 k-points) on 16 vCPUs.", "r²SCAN single point with band energies, 5 runs (24 atoms, spin-polarised): from 22 s (112 k-points, bands at 14 k-points) to 3.1 min (80 k-points, bands at 161 k-points) on 16 vCPUs, summing to 6.5 min.", "r²SCAN single point with Berry-phase polarisation, 21 runs (24 atoms, spin-polarised): from 12 s (45 k-points) to 59 s (36 k-points) on 16 vCPUs, summing to 10 min.", "Together these used 5.5 vCPU-hours."]}}